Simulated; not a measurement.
{"formula": "C29H33BNO2P", "space_group": "P1", "property": "electric field gradients and quadrupole couplings", "method": {"name": "r²SCAN+rVV10", "program": "dft", "known_error": "In our tests on 74 crystals, 83 quadrupole couplings of various elements lay typically 10% from the measured ones, and within 25% four times in five, though small ones can be far off."}, "notes": ["The gradients are for atoms at rest. Vzz is the tensor's principal value of largest size. A coupling is the size of eQVzz/h, for the isotope's tabulated quadrupole moment Q (Stone, IAEA, INDC(NDS)-0833, 2021). A site's number counts its element's sites in the structure's order.", "Our tests had no ²H, and no ¹⁴N in a molecule. Where water or a CH₃, NH₃ or NH₄ group turns, a measured coupling is an average, and can be far smaller.", "The remaining notes are on the crystal's structure and ground state.", "In a crystal of molecules, the gap in r²SCAN+rVV10 was typically 35 to 45% narrower than by G₀W₀ in our tests."], "caution": "Some of these results are doubtful; see the notes after them.", "structure": {"cell": {"a": 7.594, "b": 9.191, "c": 10.246, "alpha": 95.06, "beta": 108.44, "gamma": 110.58}, "sites": [["C", "1a", 0, 0, 0], ["C", "1a", -0.0159, 0.3808, 0.9256], ["C", "1a", 0.0137, -0.0003, 0.6391], ["C", "1a", 0.0303, 0.3827, 0.3045], ["C", "1a", 0.0581, 0.995, 0.1422], ["C", "1a", 0.0525, 0.1588, 0.6849], ["C", "1a", 0.1266, 0.3114, 0.4], ["C", "1a", 0.1339, 0.5412, 0.3042], ["C", "1a", 0.1607, 0.9419, 0.6972], ["C", "1a", 0.2, 0.7233, 0.9911], ["C", "1a", 0.2135, 0.4528, 0.9689], ["C", "1a", 0.2377, 0.2615, 0.7885], ["C", "1a", 0.2799, 0.4329, 0.8429], ["C", "1a", 0.3243, 0.3975, 0.4963], ["C", "1a", 0.3318, 0.6288, 0.3977], ["C", "1a", 0.3471, 0.0441, 0.7997], ["C", "1a", 0.3855, 0.2031, 0.8449], ["C", "1a", 0.4267, 0.5564, 0.4957], ["C", "1a", 0.4382, 0.7984, 0.3976], ["C", "1a", 0.4461, 0.9148, 0.4988], ["C", "1a", 0.5289, 0.0755, 0.4988], ["C", "1a", 0.5251, 0.8458, 0.2978], ["C", "1a", 0.6068, 0.1228, 0.3963], ["C", "1a", 0.6068, 0.0084, 0.2982], ["C", "1a", 0.6573, 0.8236, 0.9599], ["C", "1a", 0.7142, 0.8187, 0.1024], ["C", "1a", 0.7261, 0.5755, 0.6752], ["C", "1a", 0.8002, 0.9136, 0.9088], ["C", "1a", 0.9166, 0.9036, 0.1929], ["H", "1a", 0.0485, 0.1884, 0.4023], ["H", "1a", 0.0588, 0.5992, 0.2319], ["H", "1a", 0.0567, 0.6904, 0.0077], ["H", "1a", 0.1109, 0.07, 0.96], ["H", "1a", 0.1302, 0.8177, 0.6615], ["H", "1a", 0.1704, 0.7173, 0.8791], ["H", "1a", 0.2106, 0.4773, 0.6542], ["H", "1a", 0.214, 0.062, 0.2136], ["H", "1a", 0.2777, 0.3898, 0.0433], ["H", "1a", 0.2942, 0.8466, 0.0478], ["H", "1a", 0.3833, 0.8772, 0.5773], ["H", "1a", 0.3965, 0.3395, 0.5699], ["H", "1a", 0.4451, 0.5005, 0.8839], ["H", "1a", 0.4633, 0.0005, 0.8447], ["H", "1a", 0.5304, 0.2828, 0.9254], ["H", "1a", 0.532, 0.1626, 0.579], ["H", "1a", 0.5012, 0.7569, 0.8883], ["H", "1a", 0.4979, 0.4385, 0.2656], ["H", "1a", 0.6678, 0.2476, 0.3925], ["H", "1a", 0.6678, 0.4907, 0.1447], ["H", "1a", 0.671, 0.0459, 0.2201], ["H", "1a", 0.6504, 0.5251, 0.7457], ["H", "1a", 0.7449, 0.4826, 0.6134], ["H", "1a", 0.7782, 0.6185, 0.3434], ["H", "1a", 0.7552, 0.9156, 0.7976], ["H", "1a", 0.8733, 0.6693, 0.7382], ["H", "1a", 0.8752, 0.3176, 0.2314], ["H", "1a", 0.8682, 0.9203, 0.5595], ["H", "1a", 0.9118, 0.4313, 0.8431], ["H", "1a", 0.9242, 0.2524, 0.8852], ["H", "1a", 0.963, 0.8987, 0.3037], ["H", "1a", 0.9388, 0.2044, 0.6394], ["H", "1a", 0.9438, 0.4012, 0.0166], ["B", "1a", 0.6262, 0.5405, 0.2402], ["P", "1a", 0.5322, 0.6973, 0.1706], ["O", "1a", 0.1835, 0.5013, 0.7381], ["O", "1a", 0.6181, 0.6499, 0.5854], ["N", "1a", 0.303, 0.621, 0.0437]], "relaxed_in": "r²SCAN+rVV10", "starting_structure": "a measured one from the Crystallography Open Database"}, "values": {"sites": {"C1": {"Vzz_1e21_V_per_m2": 3.23, "asymmetry": 0.06}, "C2": {"Vzz_1e21_V_per_m2": 0.77, "asymmetry": 0.08}, "C3": {"Vzz_1e21_V_per_m2": 3.21, "asymmetry": 0.02}, "C4": {"Vzz_1e21_V_per_m2": 2.38, "asymmetry": 0.19}, "C5": {"Vzz_1e21_V_per_m2": 3.14, "asymmetry": 0.07}, "C6": {"Vzz_1e21_V_per_m2": 2.99, "asymmetry": 0.04}, "C7": {"Vzz_1e21_V_per_m2": 3.12, "asymmetry": 0.15}, "C8": {"Vzz_1e21_V_per_m2": 3.08, "asymmetry": 0.13}, "C9": {"Vzz_1e21_V_per_m2": 2.86, "asymmetry": 0.19}, "C10": {"Vzz_1e21_V_per_m2": 2.99, "asymmetry": 0.11}, "C11": {"Vzz_1e21_V_per_m2": 2.8, "asymmetry": 0.53}, "C12": {"Vzz_1e21_V_per_m2": 2.83, "asymmetry": 0.29}, "C13": {"Vzz_1e21_V_per_m2": 3.39, "asymmetry": 0.11}, "C14": {"Vzz_1e21_V_per_m2": 1.71, "asymmetry": 0.3}, "C15": {"Vzz_1e21_V_per_m2": 1.53, "asymmetry": 0.8}, "C16": {"Vzz_1e21_V_per_m2": 2.99, "asymmetry": 0.12}, "C17": {"Vzz_1e21_V_per_m2": 2.78, "asymmetry": 0.17}, "C18": {"Vzz_1e21_V_per_m2": -3.39, "asymmetry": 0.15}, "C19": {"Vzz_1e21_V_per_m2": 2.77, "asymmetry": 0.28}, "C20": {"Vzz_1e21_V_per_m2": 2.94, "asymmetry": 0.13}, "C21": {"Vzz_1e21_V_per_m2": 3.2, "asymmetry": 0.17}, "C22": {"Vzz_1e21_V_per_m2": 1.97, "asymmetry": 0.58}, "C23": {"Vzz_1e21_V_per_m2": 2.99, "asymmetry": 0.06}, "C24": {"Vzz_1e21_V_per_m2": 3.05, "asymmetry": 0.15}, "C25": {"Vzz_1e21_V_per_m2": 2.95, "asymmetry": 0.1}, "C26": {"Vzz_1e21_V_per_m2": 2.39, "asymmetry": 0.34}, "C27": {"Vzz_1e21_V_per_m2": 4.34, "asymmetry": 0.13}, "C28": {"Vzz_1e21_V_per_m2": 3.06, "asymmetry": 0.11}, "C29": {"Vzz_1e21_V_per_m2": 2.88, "asymmetry": 0.12}, "H1": {"Vzz_1e21_V_per_m2": 2.89, "asymmetry": 0.06, "isotope": "2H", "quadrupole_coupling_size_MHz": 0.2, "highest_NQR_line_MHz": 0.153}, "H2": {"Vzz_1e21_V_per_m2": 2.86, "asymmetry": 0.06, "isotope": "2H", "quadrupole_coupling_size_MHz": 0.198, "highest_NQR_line_MHz": 0.152}, "H3": {"Vzz_1e21_V_per_m2": 2.7, "asymmetry": 0.06, "isotope": "2H", "quadrupole_coupling_size_MHz": 0.187, "highest_NQR_line_MHz": 0.143}, "H4": {"Vzz_1e21_V_per_m2": 2.85, "asymmetry": 0.05, "isotope": "2H", "quadrupole_coupling_size_MHz": 0.197, "highest_NQR_line_MHz": 0.151}, "H5": {"Vzz_1e21_V_per_m2": 2.85, "asymmetry": 0.05, "isotope": "2H", "quadrupole_coupling_size_MHz": 0.197, "highest_NQR_line_MHz": 0.15}, "H6": {"Vzz_1e21_V_per_m2": 2.75, "asymmetry": 0.05, "isotope": "2H", "quadrupole_coupling_size_MHz": 0.19, "highest_NQR_line_MHz": 0.145}, "H7": {"Vzz_1e21_V_per_m2": 4.01, "asymmetry": 0.14, "isotope": "2H", "quadrupole_coupling_size_MHz": 0.277, "highest_NQR_line_MHz": 0.218}, "H8": {"Vzz_1e21_V_per_m2": 2.85, "asymmetry": 0.06, "isotope": "2H", "quadrupole_coupling_size_MHz": 0.197, "highest_NQR_line_MHz": 0.151}, "H9": {"Vzz_1e21_V_per_m2": 2.59, "asymmetry": 0.05, "isotope": "2H", "quadrupole_coupling_size_MHz": 0.179, "highest_NQR_line_MHz": 0.137}, "H10": {"Vzz_1e21_V_per_m2": 2.79, "asymmetry": 0.09, "isotope": "2H", "quadrupole_coupling_size_MHz": 0.193, "highest_NQR_line_MHz": 0.149}, "H11": {"Vzz_1e21_V_per_m2": 2.91, "asymmetry": 0.06, "isotope": "2H", "quadrupole_coupling_size_MHz": 0.201, "highest_NQR_line_MHz": 0.154}, "H12": {"Vzz_1e21_V_per_m2": 2.96, "asymmetry": 0.08, "isotope": "2H", "quadrupole_coupling_size_MHz": 0.204, "highest_NQR_line_MHz": 0.157}, "H13": {"Vzz_1e21_V_per_m2": 2.55, "asymmetry": 0.04, "isotope": "2H", "quadrupole_coupling_size_MHz": 0.176, "highest_NQR_line_MHz": 0.134}, "H14": {"Vzz_1e21_V_per_m2": 2.87, "asymmetry": 0.06, "isotope": "2H", "quadrupole_coupling_size_MHz": 0.198, "highest_NQR_line_MHz": 0.152}, "H15": {"Vzz_1e21_V_per_m2": 2.84, "asymmetry": 0.07, "isotope": "2H", "quadrupole_coupling_size_MHz": 0.196, "highest_NQR_line_MHz": 0.15}, "H16": {"Vzz_1e21_V_per_m2": 2.89, "asymmetry": 0.05, "isotope": "2H", "quadrupole_coupling_size_MHz": 0.2, "highest_NQR_line_MHz": 0.152}, "H17": {"Vzz_1e21_V_per_m2": 2.79, "asymmetry": 0.06, "isotope": "2H", "quadrupole_coupling_size_MHz": 0.193, "highest_NQR_line_MHz": 0.147}, "H18": {"Vzz_1e21_V_per_m2": 1.91, "asymmetry": 0.01, "isotope": "2H", "quadrupole_coupling_size_MHz": 0.132, "highest_NQR_line_MHz": 0.099}, "H19": {"Vzz_1e21_V_per_m2": 2.82, "asymmetry": 0.07, "isotope": "2H", "quadrupole_coupling_size_MHz": 0.195, "highest_NQR_line_MHz": 0.15}, "H20": {"Vzz_1e21_V_per_m2": 1.87, "asymmetry": 0.03, "isotope": "2H", "quadrupole_coupling_size_MHz": 0.129, "highest_NQR_line_MHz": 0.098}, "H21": {"Vzz_1e21_V_per_m2": 2.85, "asymmetry": 0.07, "isotope": "2H", "quadrupole_coupling_size_MHz": 0.197, "highest_NQR_line_MHz": 0.151}, "H22": {"Vzz_1e21_V_per_m2": 2.68, "asymmetry": 0.09, "isotope": "2H", "quadrupole_coupling_size_MHz": 0.185, "highest_NQR_line_MHz": 0.143}, "H23": {"Vzz_1e21_V_per_m2": 2.68, "asymmetry": 0.08, "isotope": "2H", "quadrupole_coupling_size_MHz": 0.185, "highest_NQR_line_MHz": 0.143}, "H24": {"Vzz_1e21_V_per_m2": 1.88, "asymmetry": 0.03, "isotope": "2H", "quadrupole_coupling_size_MHz": 0.13, "highest_NQR_line_MHz": 0.098}, "H25": {"Vzz_1e21_V_per_m2": 2.84, "asymmetry": 0.06, "isotope": "2H", "quadrupole_coupling_size_MHz": 0.196, "highest_NQR_line_MHz": 0.15}, "H26": {"Vzz_1e21_V_per_m2": 2.81, "asymmetry": 0.09, "isotope": "2H", "quadrupole_coupling_size_MHz": 0.194, "highest_NQR_line_MHz": 0.15}, "H27": {"Vzz_1e21_V_per_m2": 2.92, "asymmetry": 0.07, "isotope": "2H", "quadrupole_coupling_size_MHz": 0.202, "highest_NQR_line_MHz": 0.155}, "H28": {"Vzz_1e21_V_per_m2": 2.83, "asymmetry": 0.06, "isotope": "2H", "quadrupole_coupling_size_MHz": 0.196, "highest_NQR_line_MHz": 0.149}, "H29": {"Vzz_1e21_V_per_m2": 2.87, "asymmetry": 0.02, "isotope": "2H", "quadrupole_coupling_size_MHz": 0.199, "highest_NQR_line_MHz": 0.15}, "H30": {"Vzz_1e21_V_per_m2": 2.82, "asymmetry": 0.03, "isotope": "2H", "quadrupole_coupling_size_MHz": 0.195, "highest_NQR_line_MHz": 0.148}, "H31": {"Vzz_1e21_V_per_m2": 2.83, "asymmetry": 0.07, "isotope": "2H", "quadrupole_coupling_size_MHz": 0.196, "highest_NQR_line_MHz": 0.15}, "H32": {"Vzz_1e21_V_per_m2": 2.88, "asymmetry": 0.05, "isotope": "2H", "quadrupole_coupling_size_MHz": 0.199, "highest_NQR_line_MHz": 0.152}, "H33": {"Vzz_1e21_V_per_m2": 2.83, "asymmetry": 0.02, "isotope": "2H", "quadrupole_coupling_size_MHz": 0.196, "highest_NQR_line_MHz": 0.148}, "B": {"Vzz_1e21_V_per_m2": 1.28, "asymmetry": 0.27, "Vzz_axis": "towards a neighbouring P", "isotope": "11B", "quadrupole_coupling_size_MHz": 1.26, "highest_NQR_line_MHz": 0.638}, "P": {"Vzz_1e21_V_per_m2": -9.82, "asymmetry": 0.35}, "O1": {"Vzz_1e21_V_per_m2": -17.1, "asymmetry": 0.92, "isotope": "17O", "quadrupole_coupling_size_MHz": 10.6, "highest_NQR_line_MHz": 2.83}, "O2": {"Vzz_1e21_V_per_m2": 17.4, "asymmetry": 0.7, "isotope": "17O", "quadrupole_coupling_size_MHz": 10.7, "highest_NQR_line_MHz": 2.99}, "N": {"Vzz_1e21_V_per_m2": -11.7, "asymmetry": 0.08, "isotope": "14N", "quadrupole_coupling_size_MHz": 5.78, "highest_NQR_line_MHz": 4.45}}}, "ground_state": {"method": "r²SCAN+rVV10", "program": "dft", "energy_above_hull_meV_per_atom": 217, "magnetic_order": "none"}, "notes_on_the_results": {"notes": ["By Löwdin's projections, B's p orbital along the axis of Vzz holds 0.80 electrons, and the two across it 1.01 each on average. These counts move charge from anions to cations, so they compare only between sites with like neighbours, and to about 0.03 electron. In our tests such counts followed large changes of a gradient, but not always those of about 10%.", "Where the asymmetry is near 1, Vzz's sign and axis say little."]}, "run_times": {"this_property": ["r²SCAN+rVV10 single point with electric field gradients (67 atoms, 72 k-points): 32 s on 16 vCPUs (AMD EPYC).", "r²SCAN+rVV10 single point (67 atoms, 72 k-points): 89 s on 16 vCPUs (Intel Xeon).", "Together these used 32 vCPU-minutes."]}}